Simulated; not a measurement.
{"title": "Diffusion of Au through β-W, by vacancies", "series": ["Au in elemental metals, on the host's site", "Guests in β-W, on the host's site"], "method": "Plane-wave PAW DFT in our DFT code, in a neutral periodic cell of the ideal crystal, of fixed size, at 0 K, with no zero-point energy or spin–orbit coupling. The learned potentials PET-MAD-S 1.6 and PET-OMat-S 1.0 proposed starting structures, and give none of the values. r²SCAN relaxed them with quicker settings: a 2×2×2 k-mesh, a smearing of 0.2 eV, coarser grids, larger cores for a host's late metals, and plane waves that fade out around 390 eV. r²SCAN's energies are single points at those structures, on a 5×5×5 mesh (interpolated from a coarser one) with that cutoff at 450 eV and a search for lower electronic and magnetic states, and are extrapolated from a smearing of 0.1 eV to none. PBEsol, RPBE and optB86b-vdW gave single points on the coarse mesh, with spin only where r²SCAN has moments and with those structures stretched to each one's own lattice, and take r²SCAN's correction for the mesh.", "search": "As the barrier was high, each potential led a search of its own. In the one that is kept, the potential found 16 forms and tried 54 paths between them. Over both, r²SCAN made 42 relaxations, screened the saddles that could matter by single points, and made 12 climbing-image elastic bands, from bent starts. No saddle's vibrations were calculated. The search allows one vacancy, within 5.1 Å of the guest, and at most one host atom on a wrong site, so it leaves out clusters of vacancies. This is diffusion through the perfect lattice, while in a real film grain boundaries are often much faster.", "definitions": "The migration barrier is the highest saddle of the lowest path found on which the guest can travel without end, over the defect's lowest form. The pair has to travel as a whole, so the vacancy must also get round the guest, or leave it and come back. A binding energy is positive where the two attract. The activation energies are the highest saddle over the lone guest on its site, with and without the cost of making the vacancy, and hold at low temperature while few guests are paired. But where a vacancy costs less than the binding energy, most guests on these sites are paired in equilibrium, so the one with equilibrium vacancies counts from the pair, and equals the migration barrier. Clusters aren't allowed for. A guest that prefers another sort of site has to pay that difference too. A removed host atom joins the host. A relaxation volume is by how much the defect would swell a free crystal, and directions are on the conventional cell's three axes.", "known_errors": "Against measurements, the main method's activation energies were 7% off on average (0.23 eV, and at worst 32% too low, for Pt in Pt) for self-diffusion in 9 metals, and 6% off on average (0.22 eV, and at worst 17% too high, for Al in Zr) for 14 solutes in Ni, W, Ti and Zr. Differences between guests in one host were off by 0.28 eV, which is 74% of their mean size, and 10 of the 11 over 0.3 eV had the right sign. That misses our mark for the differences. The barrier wasn't checked apart from the other terms. In tests, a final mesh 1.6 times as dense moved 9 barriers by 0.01 eV on average (0.4% of their size, and 0.03 eV at most), and 21 vacancies' formation energies by 0.03 eV on average (1.4% of their size, and 0.13 eV at most). Cells of twice the size moved 14 barriers by 0.09 eV on average (3.0% of their size, and 0.39 eV at most), and 12 vacancies' formation energies by 0.07 eV on average (2.3% of their size, and 0.29 eV at most). VASP in our DFT code's place moved 7 barriers by 0.01 eV on average (0.3% of their size, and 0.02 eV at most), and 4 vacancies' formation energies by 0.01 eV on average (0.3% of their size, and 0.02 eV at most). The search can miss a lower path or form. Of 53 routes that a test searched again, twice as hard and with other potentials, 4 ended with a saddle or a resting form over 0.1 eV lower, and 2 with one that much higher, by up to 23% of the barrier. Binding energies are less sure in proportion. The denser mesh moved 7 of them by 0.03 eV on average (9% of their size, and 0.06 eV at most), and the larger cells moved 10 by 0.04 eV (10%, and 0.14 eV at most).", "host": {"name": "β-W", "structure": "A15 (the β phase)", "space_group": "Pm-3n (223)", "r²SCAN lattice constants, Å": [5.054, 5.054, 5.054], "r²SCAN bulk modulus, GPa": 314, "supercell": "128 sites, at least 14.29 Å from their images"}, "values": {"migration barrier, eV": {"r²SCAN": 3.53, "PBEsol": 3.4, "RPBE": 3.26, "optB86b-vdW": 3.27}, "vacancy's formation energy, eV": {"r²SCAN": 3.76, "PBEsol": 3.75, "RPBE": 3.47, "optB86b-vdW": 3.61}, "activation energy with equilibrium vacancies, eV": {"r²SCAN": 6.73, "PBEsol": 6.66, "RPBE": 6.2, "optB86b-vdW": 6.4}, "binding energy of the lowest pair, eV": {"r²SCAN": 0.57, "PBEsol": 0.49, "RPBE": 0.52, "optB86b-vdW": 0.48}, "activation energy at a fixed concentration of vacancies, eV": {"r²SCAN": 2.97, "PBEsol": 2.91, "RPBE": 2.74, "optB86b-vdW": 2.79}, "the path's highest hop that moves the guest": {"in which": "the guest moves 2.38 Å", "its top over the lowest pair, eV": {"r²SCAN": 2.32, "PBEsol": 2.26, "RPBE": 2.08, "optB86b-vdW": 2.13}}, "directions": "That barrier is for travel in all three dimensions.", "agreement": "r²SCAN, PBEsol, RPBE and optB86b-vdW put the migration barrier from 3.26 to 3.53 eV, a spread of 8% of r²SCAN's value."}, "rates": {"about": "Each is log₁₀ of a rate in s⁻¹, as ν exp(−E/kT) with that functional's energy. ν is 3.2 THz, the frequency in a sine-shaped well of the limiting hop's r²SCAN height, length and mass. That leaves out the entropy and the number of equivalent hops, which can add two or more decades, and an error of 0.1 eV is 0.75 decades at 400 °C.", "one pair's passages over the highest saddle": {"100 °C": {"r²SCAN": -35.2, "PBEsol": -33.4, "RPBE": -31.5, "optB86b-vdW": -31.6}, "400 °C": {"r²SCAN": -14.0, "PBEsol": -12.9, "RPBE": -11.9, "optB86b-vdW": -12.0}, "800 °C": {"r²SCAN": -4.1, "PBEsol": -3.4, "RPBE": -2.8, "optB86b-vdW": -2.8}}, "one guest atom's, with equilibrium vacancies": {"100 °C": {"r²SCAN": -78.4, "PBEsol": -77.5, "RPBE": -71.3, "optB86b-vdW": -73.9}, "400 °C": {"r²SCAN": -37.9, "PBEsol": -37.4, "RPBE": -34.0, "optB86b-vdW": -35.4}, "800 °C": {"r²SCAN": -19.1, "PBEsol": -18.8, "RPBE": -16.6, "optB86b-vdW": -17.5}}}, "the lowest form, in r²SCAN": {"form": "The guest is on a site of W, 0.04 Å from its centre. Empty site: W (2.8 Å from the guest).", "guest's nearest atoms' distances, Å": {"W": [2.79, 2.82, 2.82, 2.85, 2.85, 2.85, 2.85, 2.85, 2.86, 2.87, 2.89]}, "guest's Bader charge, e": -1.33, "guest's Bader volume, Å³": 20.5, "guest's moment, μB": 0.0, "relaxation volume, Å³": -6.5, "atoms around the guest (x y z from it, Å)": "W -1.15 0.00 2.54; W 2.51 1.28 -0.01; W 2.51 -1.28 -0.01; W -0.03 -2.57 1.23; W -0.03 2.57 1.23; W -0.02 2.53 -1.30; W -0.02 -2.53 -1.31; W -2.55 -1.28 -0.04; W -2.55 1.28 -0.04; W 1.25 0.00 -2.59; W -1.29 0.00 -2.58"}, "the highest saddle, in r²SCAN": {"on a hop in which": "an atom of W moves 2.82 Å", "that atom's nearest atoms' distances, Å": {"W": [2.53, 2.53, 2.79, 2.8, 2.86, 3.13, 3.15], "Au": [2.6]}, "guest's nearest atoms' distances, Å": {"W": [2.6, 2.63, 2.72, 2.83, 2.84, 3.01, 3.01, 3.04, 3.05, 3.2, 3.2, 3.21, 3.21]}, "guest's Bader charge, e": -1.05, "guest's Bader volume, Å³": 19.7, "guest's moment, μB": 0.0, "relaxation volume, Å³": -4.0, "atoms around the guest (x y z from it, Å)": "W -2.20 0.02 -1.39; W 2.62 0.01 -0.14; W -1.27 0.01 2.41; W 1.31 -2.50 -0.14; W 1.31 2.52 -0.14; W 1.32 -1.27 2.39; W 1.32 1.28 2.39; W -1.22 -2.53 1.15; W -1.22 2.55 1.15; W -1.21 -2.61 -1.39; W 1.26 -1.27 -2.66; W 1.26 1.28 -2.66; W -1.21 2.62 -1.39"}, "path": {"about": "Energies here are r²SCAN's with the quicker settings, over form A, which is the lowest with the final ones. These hops can be repeated without end, and each round advances the guest by 2.92 Å along [1 1 1] on average.", "forms": {"A": {"energy, eV": 0.0, "form": "The guest is on a site of W, 0.04 Å from its centre. Empty site: W (2.8 Å from the guest)."}, "B": {"energy, eV": 0.84, "form": "The guest is on a site of W, 0.02 Å from its centre. Empty site: W (4.4 Å from the guest)."}, "C": {"energy, eV": 1.43, "form": "The guest is on a site of W, 0.42 Å from its centre. Empty site: W (2.4 Å from the guest)."}, "D": {"energy, eV": 0.46, "form": "The guest is on a site of W, 0.24 Å from its centre. Empty site: W (2.3 Å from the guest)."}}, "hops": [{"from": "A", "to": "B", "in which": "an atom of W moves 2.68 Å", "top, eV": 3.19}, {"from": "B", "to": "A", "in which": "an atom of W moves 2.68 Å", "top, eV": 3.19}, {"from": "A", "to": "C", "in which": "the guest moves 2.38 Å", "top, eV": 2.35}, {"from": "C", "to": "D", "in which": "an atom of W moves 2.82 Å", "top, eV": 3.53}, {"from": "D", "to": "C", "in which": "an atom of W moves 2.82 Å", "top, eV": 3.53}, {"from": "C", "to": "A", "in which": "the guest moves 2.38 Å", "top, eV": 2.35}]}, "run_times": ["r²SCAN relaxation of the perfect supercell, in our DFT code (128 atoms): 149 s on 16 vCPUs (AMD EPYC).", "r²SCAN single points at the full cutoff, on the fine mesh with a search for lower electronic states, and on the coarse mesh, in our DFT code, 2 runs (127 to 128 atoms): 1,072 to 1,480 s each on 16 vCPUs (AMD EPYC, Intel Xeon).", "single points in PBEsol, RPBE, optB86b-vdW, in our DFT code, 2 runs (127 to 128 atoms): 197 to 354 s each on 8 vCPUs (AMD EPYC).", "relaxations of a reference crystal or molecule in each functional, in our DFT code, 6 runs (1 to 8 atoms): 5 to 18 s each on 8 vCPUs (AMD EPYC, Intel Xeon).", "a search for forms and paths with the learned potential PET-OMat-S 1.0, which only proposes structures (127 atoms): 261 s on 8 vCPUs (Intel Xeon).", "a stretch of the search for the lowest path, which is many r²SCAN relaxations and elastic bands, in our DFT code, 2 runs (127 atoms): 234 to 268 s each on one H100.", "a search for forms and paths with the learned potential PET-MAD-S 1.6, which only proposes structures (127 atoms): 761 s on 8 vCPUs (Intel Xeon).", "r²SCAN single points at the full cutoff, on the fine mesh with a search for lower electronic states, and on the coarse mesh, in our DFT code, 4 runs (127 to 128 atoms): 47 to 48 s each on one H100.", "single points in PBEsol, RPBE, optB86b-vdW, in our DFT code, 2 runs (127 to 128 atoms): 11 to 25 s each on one H100.", "a search for single sites' forms with the learned potential PET-OMat-S 1.0, which only proposes structures, 2 runs (127 to 128 atoms): 95 to 519 s each on 4 vCPUs (AMD EPYC, Intel Xeon).", "r²SCAN relaxations of one site, in our DFT code, 2 runs (127 to 128 atoms): 480 to 580 s each on 8 vCPUs (AMD EPYC 9755, Intel Xeon)."]}